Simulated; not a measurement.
{"formula": "CeHO", "space_group": "R-3m", "property": "electric field gradients and quadrupole couplings", "method": {"name": "r²SCAN", "program": "dft", "known_error": "In our tests on 74 crystals, none a known magnet or with a U, 83 quadrupole couplings lay typically 10% from the measured ones, but small ones can be far off, and in four salts with nearly degenerate d orbitals Fe's Mössbauer splittings were mostly 1.6 to 3 times too large."}, "notes": ["The gradients are for atoms at rest. Vzz is the tensor's principal value of largest size. A coupling is the size of eQVzz/h, for the isotope's tabulated quadrupole moment Q (Stone, IAEA, INDC(NDS)-0833, 2021).", "Spin–orbit coupling is left out, which can move the gradients at and beside Ce. In our tests it moved some heavy elements' by next to nothing, and Bi's in Bi₂Se₃ by over half.", "The gradients are those of the magnetic state, whose order, uneven filling of the orbitals or slight distortion can give a site a gradient or an asymmetry that the structure's symmetry forbids. Where it makes a site's atoms differ, the largest is given. An NQR line leaves out the hyperfine field of that order, which would split it.", "Our tests had no ²H. Where water or a CH₃, NH₃ or NH₄ group turns, a measured coupling is an average, and can be far smaller.", "The remaining notes are on the crystal's structure and ground state.", "r²SCAN leaves the 4f electron of trivalent Ce at the Fermi level, which can make an insulator a metal. A partly filled 4f shell has several states in r²SCAN, and a calculation can end in one that is up to 0.1 eV per atom above the lowest.", "Beside the open 4f shell of trivalent Ce, Eu or Yb, the gap in r²SCAN usually opens at the 4f levels, and was 4 to 8 times too narrow in our tests on five oxides.", "r²SCAN can choose the wrong magnetic order, or give one to a crystal that really has none."], "caution": "The crystal's structure or ground state is in some doubt; see the notes after the results.", "structure": {"cell": {"a": 3.966, "c": 19.704}, "sites": [["Ce", "6c", 0, 0, 0.2433], ["O", "6c", 0, 0, 0.1207], ["H", "6c", 0, 0, 0.37]], "relaxed_in": "r²SCAN", "starting_structure": "a calculated one, made by putting other elements into a structure from the Materials Project or the Crystallography Open Database and relaxing it with the learned potential PET-OMat"}, "values": {"sites": {"Ce": {"Vzz_1e21_V_per_m2": null}, "O": {"Vzz_1e21_V_per_m2": -0.166, "asymmetry": 0.31, "Vzz_axis": "towards a neighbouring Ce", "isotope": "17O", "quadrupole_coupling_size_MHz": 0.103, "highest_NQR_line_MHz": 0.03}, "H": {"Vzz_1e21_V_per_m2": 0.07, "asymmetry": 0.67, "isotope": "2H", "quadrupole_coupling_size_MHz": 0.0048, "highest_NQR_line_MHz": 0.0044}}}, "ground_state": {"method": "r²SCAN", "program": "dft", "energy_above_hull_meV_per_atom": 18, "magnetic_order": "antiferromagnetic", "kind_of_order_is_decided_in_this_method": false}, "notes_on_the_results": {"notes": ["In 10²¹ V/m², Vzz comes out as +3.34 (asymmetry 0.58) at Ce. That isn't given as a value, since the f shell may be partly filled, and this calculation can't be relied on for which of its orbitals are filled.", "By Löwdin's projections, O's p orbital along the axis of Vzz holds 1.63 electrons, and the two across it 1.63 each on average. These counts move charge from anions to cations, so they compare only between sites with like neighbours, and to about 0.03 electron. In our tests an imbalance of under 0.2 electron followed the gradient poorly.", "The remaining notes are on the crystal's structure and ground state.", "The crystal lies 18 meV per atom above another structure of this formula, one built by analogy with a form of NdOH, in space group P4/nmm.", "The magnetic order is undecided, since the states that were compared may fill their orbitals differently.", "In its magnetic order, a distortion strains the crystal by up to 0.9% and shifts atoms by up to 0.02 Å, which is averaged out in the structure that is given."]}, "run_times": {"this_property": ["r²SCAN single point with electric field gradients (12 atoms, 256 k-points, spin-polarised): 55 s on 16 vCPUs (AMD EPYC).", "r²SCAN single point (12 atoms, 256 k-points, spin-polarised): 39 s on 16 vCPUs (AMD EPYC).", "Together these used 25 vCPU-minutes."]}}